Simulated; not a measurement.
{"formula": "EuNiAs2", "space_group": "Cmcm", "property": "electric field gradients and quadrupole couplings", "method": {"name": "r²SCAN", "program": "our DFT code", "known_error": "In our tests on 74 crystals, none a known magnet or with a U, 83 quadrupole couplings lay typically 10% from the measured ones, but small ones can be far off, and in four salts with nearly degenerate d orbitals Fe's Mössbauer splittings were mostly 1.6 to 3 times too large."}, "notes": ["The gradients are for atoms at rest. Vzz is the tensor's principal value of largest size. A coupling is the size of eQVzz/h, for the isotope's tabulated quadrupole moment Q (Stone, IAEA, INDC(NDS)-0833, 2021). A site's number counts its element's sites in the structure's order.", "Spin–orbit coupling is left out, which can move the gradients at and beside Eu. In our tests it moved some heavy elements' by next to nothing, and Bi's in Bi₂Se₃ by over half.", "The gradient at Ni is less sure than the known error says. In our repeats of gradients over 0.3 × 10²¹ V/m² that passed our other checks, our DFT code's and VASP's sizes differed by over a quarter at 17 of 48 sites of Ni and 12 of 44 of Ir, against 4% of all others.", "We haven't compared a gradient at Eu with measurement, so the known error doesn't cover it.", "The gradients are those of the magnetic state, whose order, uneven filling of the orbitals or slight distortion can give a site a gradient or an asymmetry that the structure's symmetry forbids. Where it makes a site's atoms differ, the largest is given. An NQR line leaves out the hyperfine field of that order, which would split it.", "The remaining notes are on the crystal's structure and ground state.", "r²SCAN puts Eu's filled 4f levels too high, which narrows the gap of a compound of divalent Eu or closes it, and its volume can be 5% too small.", "r²SCAN can choose the wrong magnetic order in a metal."], "caution": "Some of these results are doubtful; see the notes after them.", "values": {"sites": {"Eu": {"Vzz_1e21_V_per_m2": 3.27, "asymmetry": 0.38, "isotope": "151Eu", "quadrupole_coupling_size_MHz": 71.3, "highest_NQR_line_MHz": 20.8}, "Ni": {"Vzz_1e21_V_per_m2": 2.01, "asymmetry": 0.43, "isotope": "61Ni", "quadrupole_coupling_size_MHz": 7.86, "highest_NQR_line_MHz": 4.05}, "As1": {"Vzz_1e21_V_per_m2": 22.4, "asymmetry": 0.48, "Vzz_axis": "along c", "isotope": "75As", "quadrupole_coupling_size_MHz": 169, "highest_NQR_line_MHz": 87.6}, "As2": {"Vzz_1e21_V_per_m2": -11.9, "asymmetry": 0.34, "Vzz_axis": "along b", "isotope": "75As", "quadrupole_coupling_size_MHz": 89.3, "highest_NQR_line_MHz": 45.5}}}, "structure": {"cell": {"a": 4.298, "b": 15.995, "c": 4.458}, "sites": [["Eu", "4c", 0, 0.1065, 0.25], ["Ni", "4c", 0, 0.3132, 0.25], ["As", "4c", 0, 0.459, 0.25], ["As", "4c", 0, 0.748, 0.25]], "relaxed_in": "r²SCAN", "starting_structure": "a calculated one from the Alexandria database"}, "ground_state": {"method": "r²SCAN", "program": "our DFT code", "energy_above_hull_meV_per_atom": 0, "magnetic_order": "antiferromagnetic"}, "notes_on_the_results": {"notes": ["By Löwdin's projections, As1's p orbital along the axis of Vzz holds 0.96 electrons, and the two across it 1.29 each on average; As2's p orbital along the axis of Vzz holds 1.34 electrons, and the two across it 1.15 each on average. These counts move charge from anions to cations, so they compare only between sites with like neighbours, and to about 0.03 electron. In our tests such counts followed large changes of a gradient, but not always those of about 10%.", "At Eu and Ni, a coarser mesh of k-points may change the gradient by up to a quarter, or by 0.04 × 10²¹ V/m² where it is small."]}, "run_times": {"this_property": ["Our DFT code, r²SCAN single point with electric field gradients, 2 runs (16 atoms, spin-polarised): 38 s (594 k-points) and 58 s (288 k-points) on 16 vCPUs.", "Our DFT code, r²SCAN single point (16 atoms, 288 k-points, spin-polarised): 85 s on 16 vCPUs (Intel Xeon).", "Together these used 48 vCPU-minutes."]}}